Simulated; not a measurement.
{"material": "amorphous SiO₂/largely crystalline HfO₂ with an oxide layer of 50% Sn and 50% Sr", "family": "dipole layers between amorphous silica and largely crystalline hafnia", "design": {"dopant": "Sr", "codopant": "Sn", "share": 50}, "added_cations_1e14_per_cm2": {"Sn": 3.63, "Sr": 3.63}, "method": "Learned potentials made this structure. NEP89 quenched the two films, and PET-MAD relaxed them, and then, with every mass set to 25 u, melted the middle of the stack at 5000 K, held it at 3200 K for 4.5 ps, cooled it to 1400 K in 9 ps and then to 100 K, and relaxed it. r²SCAN at 500 eV (PAW, Γ point, dipole correction) then relaxed it for up to 12 steps, towards 0.12 eV/Å. Atoms tagged 0 stayed where the potentials put them, and those tagged 2 moved as one body. The undoped stacks' and crystalline oxides' values were calculated beforehand in the DFT code, with the same PAW files. A threshold shift is the vacuum step of a blank, which is the same stack with a layer of HfO₂, less this stack's.", "check_against_measurements": "This method missed its check: for six elements, differences between mean shifts were 0.32 V off, where 0.25 was allowed and predicting no change gives 0.44. That supports a large change's direction, and not its size. The other quantities are unchecked. No measured shift was compared for Sn. Measured with Sr alone, in other stacks: the most negative of five caps of unknown dose (Kirsch et al., Applied Physics Letters, 2008), whose shifts were 0.25 to 0.6 V in size (Sivasubramani et al., VLSI Symposium 2007).", "limits": "There is no silicon channel, gate metal or fixed charge, and the layer was put at the interface by hand. The potentials have no explicit long-range electrostatics. PET-MAD's energies favour large dipoles more than r²SCAN's do, so it probably exaggerates differences between layers. The slab's free faces can set its gap. The melt's height is fixed by an assumed volume for each oxide, which the added thickness mostly repeats.", "note": "This is one small glass. Its step scatters from glass to glass by 0.6 to 1.2 V, depending on the layer, so only the mean of many is a prediction. A state's shares are as the DFT code divides it among the atoms, and another division would give other shares.", "zero_of_the_shifts": "The blank only adds HfO₂ to HfO₂, which should shift nothing, yet its vacuum step lies 0.26 ± 0.05 V from that of the stack with no layer, for an unknown cause. So the zero of these shifts is unsure by about that much, and those from the blank were mostly more negative than the measured ones.", "threshold_shift_of_all_cells_V": {"mean": -0.624, "standard_error": 0.077, "cells": 123, "mean_from_the_stack_with_no_layer": -0.378}, "left_out_of_the_mean_because": "the gap was under 0.2 eV", "r2SCAN": {"vacuum_step_hafnia_less_silica_eV": -0.479, "slab_gap_eV": 0.016, "highest_filled_state_shares": {"O": 0.89, "Si": 0.0, "Hf": 0.05, "Sn": 0.04, "Sr": 0.01}, "lowest_empty_state_shares": {"O": 0.57, "Si": 0.02, "Hf": 0.01, "Sn": 0.39, "Sr": 0.01}, "threshold_shift_V": -1.52, "largest_force_left_eV_per_angstrom": 0.073, "dopants": {"Sn": {"effective_coordination_number": 4.61, "oxygen_bond_angstrom": 2.027, "share_of_its_oxygens_on_Si": 0.35, "share_of_its_oxygens_on_Hf": 0.59}, "Sr": {"effective_coordination_number": 5.61, "oxygen_bond_angstrom": 2.544, "share_of_its_oxygens_on_Si": 0.33, "share_of_its_oxygens_on_Hf": 0.67}}, "Si_O_Si_bridges": 41, "oxygens_on_one_Si": 14, "O_O_bonds": 0}, "structure_from_the_learned_potentials": {"cell_angstrom": [10.5, 10.5, 29.0], "elements": "O O O O Si O O Si O O O Si O O Si O O Si O O O O O O O O O O Si O Si O Si O O Si O Si O O O O Si O Si O O Si O O Si Si Si O O Si O O O O O Si Si O Si Si O Si Si Si O O O O O O O O O O O Hf Hf O Hf Hf O O O O O O O O O O O O O Hf O Hf O Hf O O O Hf O O O O Hf O O O O O Hf O Hf O Hf Hf Hf Hf Hf Hf Hf Hf O O O Hf Hf O O Hf O O O Hf O Hf Sn Sn O O O Sr O O O O Sr O O Sn O O Sr Sn Sr O", "tags": "10111101010011110011001101001001100010001001010101010111000000010100100111211111222121211122212122222212121112221111221211211111212212222222111211111111111111111111", "positions_angstrom": [[0.622, 1.577, 10.036], [8.316, 8.392, 5.423], [4.813, 5.789, 12.109], [3.479, 1.438, 10.0], [0.375, 2.94, 10.932], [8.471, 5.369, 19.036], [6.318, 6.711, 5.244], [5.449, 5.3, 10.743], [1.421, 1.264, 5.498], [5.945, 1.204, 10.343], [6.534, 1.057, 5.923], [5.37, 5.598, 5.936], [4.293, 9.508, 10.15], [4.318, 5.13, 9.563], [0.849, 8.976, 16.764], [10.228, 2.901, 12.425], [9.181, 1.003, 5.564], [1.27, 0.757, 8.795], [10.311, 8.846, 18.021], [6.892, 1.984, 12.712], [0.269, 9.429, 5.699], [5.67, 9.144, 5.731], [9.507, 7.385, 14.078], [3.154, 7.48, 8.961], [2.613, 5.385, 7.539], [6.458, 6.461, 10.169], [7.86, 4.992, 8.1], [8.038, 2.604, 7.281], [8.156, 8.078, 13.588], [3.978, 0.631, 5.699], [2.709, 4.539, 6.155], [9.051, 6.243, 9.968], [2.826, 8.734, 9.968], [3.137, 3.019, 6.452], [5.168, 0.045, 7.996], [8.206, 8.943, 8.323], [1.639, 9.743, 9.418], [0.126, 0.5, 6.082], [1.202, 4.577, 5.562], [2.591, 0.856, 7.868], [9.392, 4.644, 14.327], [9.595, 8.329, 7.744], [6.825, 8.054, 6.005], [8.22, 9.68, 13.471], [2.78, 1.459, 6.367], [6.237, 3.852, 10.858], [8.992, 4.563, 5.761], [7.856, 7.181, 10.546], [10.44, 6.802, 5.77], [1.972, 3.226, 11.293], [10.389, 5.257, 6.243], [3.007, 1.936, 11.497], [3.793, 6.082, 8.38], [0.659, 10.326, 15.924], [9.87, 3.823, 9.983], [5.938, 2.386, 11.516], [3.939, 5.173, 5.267], [8.042, 10.459, 7.757], [7.034, 8.044, 7.634], [0.086, 0.824, 7.694], [4.993, 6.322, 7.336], [9.786, 8.22, 6.129], [7.77, 4.099, 6.75], [8.04, 8.685, 9.889], [9.235, 4.966, 8.97], [4.739, 0.451, 9.548], [6.305, 4.276, 6.092], [5.329, 0.082, 6.373], [9.988, 3.187, 14.023], [7.97, 1.132, 6.646], [10.423, 5.112, 7.878], [2.49, 8.28, 11.474], [3.639, 3.04, 16.67], [9.985, 3.502, 20.132], [5.791, 7.103, 23.702], [9.786, 7.284, 20.066], [6.213, 1.736, 15.941], [5.672, 5.308, 17.921], [4.482, 10.317, 20.227], [6.811, 7.13, 19.704], [8.553, 1.851, 21.939], [1.833, 8.848, 23.328], [4.42, 0.099, 22.229], [4.416, 6.764, 14.941], [9.667, 3.601, 22.229], [6.113, 6.676, 16.086], [5.831, 5.346, 21.746], [2.692, 8.713, 14.336], [9.087, 1.507, 18.129], [4.335, 7.203, 20.079], [8.232, 7.097, 23.754], [2.981, 0.099, 23.753], [3.304, 5.35, 21.94], [5.238, 0.05, 17.863], [0.54, 7.101, 23.7], [7.439, 9.462, 18.786], [5.791, 3.599, 23.704], [0.583, 8.847, 21.743], [2.981, 3.599, 23.756], [1.832, 5.349, 23.328], [8.232, 0.098, 23.752], [7.085, 8.848, 23.329], [8.233, 6.858, 16.74], [1.833, 1.847, 23.328], [5.484, 10.238, 14.135], [0.581, 5.35, 21.742], [5.411, 7.942, 17.409], [0.959, 8.956, 19.738], [1.658, 6.885, 19.54], [3.304, 1.85, 21.94], [8.555, 8.848, 21.939], [8.552, 5.35, 21.938], [3.332, 5.689, 19.216], [0.931, 2.22, 17.592], [8.979, 2.029, 14.576], [9.894, 10.419, 20.183], [8.232, 3.6, 23.756], [5.831, 1.841, 21.746], [7.159, 0.695, 14.274], [0.581, 1.84, 21.744], [1.776, 4.016, 16.789], [6.458, 2.679, 18.462], [7.084, 1.847, 23.33], [5.472, 8.867, 19.253], [9.98, 1.366, 16.274], [0.073, 5.319, 19.404], [0.152, 1.651, 19.459], [6.584, 5.122, 19.666], [4.418, 3.6, 22.232], [7.099, 0.777, 17.696], [2.981, 7.098, 23.754], [5.832, 8.847, 21.746], [6.039, 4.705, 15.372], [9.67, 0.1, 22.227], [7.084, 5.349, 23.33], [3.304, 8.849, 21.939], [0.541, 3.601, 23.698], [4.419, 7.101, 22.229], [5.791, 0.1, 23.702], [0.54, 0.099, 23.7], [8.22, 0.181, 16.126], [8.397, 7.651, 18.627], [2.418, 8.778, 17.174], [9.669, 7.1, 22.227], [5.629, 3.473, 16.824], [1.389, 9.445, 12.873], [0.645, 7.581, 15.961], [6.875, 7.614, 14.478], [4.386, 2.572, 12.141], [4.016, 4.516, 13.888], [0.061, 5.182, 17.274], [0.69, 2.873, 15.141], [3.024, 5.777, 17.261], [1.84, 4.237, 18.985], [3.838, 1.78, 19.189], [2.482, 0.764, 12.455], [7.809, 7.453, 12.107], [9.801, 6.114, 15.577], [1.823, 5.324, 15.084], [1.74, 0.255, 19.369], [4.828, 8.198, 12.907], [2.65, 7.121, 15.719], [3.882, 0.101, 15.8], [4.521, 4.105, 20.025]]}, "structure_after_r2SCAN": {"cell_angstrom": [10.5, 10.5, 29.0], "elements": "O O O O Si O O Si O O O Si O O Si O O Si O O O O O O O O O O Si O Si O Si O O Si O Si O O O O Si O Si O O Si O O Si Si Si O O Si O O O O O Si Si O Si Si O Si Si Si O O O O O O O O O O O Hf Hf O Hf Hf O O O O O O O O O O O O O Hf O Hf O Hf O O O Hf O O O O Hf O O O O O Hf O Hf O Hf Hf Hf Hf Hf Hf Hf Hf O O O Hf Hf O O Hf O O O Hf O Hf Sn Sn O O O Sr O O O O Sr O O Sn O O Sr Sn Sr O", "tags": "10111101010011110011001101001001100010001001010101010111000000010100100111211111222121211122212122222212121112221111221211211111212212222222111211111111111111111111", "positions_angstrom": [[0.648, 1.573, 10.034], [8.316, 8.392, 5.423], [4.882, 5.802, 12.031], [3.489, 1.424, 9.977], [0.404, 2.954, 10.88], [8.664, 5.418, 18.772], [6.318, 6.711, 5.244], [5.488, 5.291, 10.665], [1.421, 1.264, 5.498], [5.958, 1.167, 10.317], [6.534, 1.057, 5.923], [5.37, 5.598, 5.936], [4.256, 9.502, 10.158], [4.315, 5.112, 9.541], [1.026, 8.992, 16.491], [10.26, 2.87, 12.351], [9.181, 1.003, 5.564], [1.27, 0.757, 8.795], [10.485, 8.883, 17.731], [6.98, 2.05, 12.614], [0.269, 9.429, 5.699], [5.67, 9.144, 5.731], [9.712, 7.508, 13.872], [3.15, 7.47, 8.977], [2.613, 5.385, 7.539], [6.487, 6.458, 10.094], [7.86, 4.992, 8.1], [8.038, 2.604, 7.281], [8.314, 8.17, 13.442], [3.978, 0.631, 5.699], [2.709, 4.539, 6.155], [9.089, 6.246, 9.963], [2.795, 8.735, 9.93], [3.137, 3.019, 6.452], [5.168, 0.045, 7.996], [8.206, 8.943, 8.323], [1.619, 9.742, 9.405], [0.126, 0.5, 6.082], [1.202, 4.577, 5.562], [2.591, 0.856, 7.868], [9.528, 4.752, 14.134], [9.595, 8.329, 7.744], [6.825, 8.054, 6.005], [8.422, 9.763, 13.228], [2.78, 1.459, 6.367], [6.244, 3.831, 10.754], [8.992, 4.563, 5.761], [7.877, 7.174, 10.497], [10.44, 6.802, 5.77], [2.007, 3.243, 11.237], [10.389, 5.257, 6.243], [3.022, 1.958, 11.445], [3.793, 6.082, 8.38], [0.808, 10.298, 15.567], [9.882, 3.816, 9.955], [5.974, 2.38, 11.446], [3.939, 5.173, 5.267], [8.042, 10.459, 7.757], [7.034, 8.044, 7.634], [0.086, 0.824, 7.694], [4.993, 6.322, 7.336], [9.786, 8.22, 6.129], [7.77, 4.099, 6.75], [8.049, 8.692, 9.887], [9.235, 4.966, 8.97], [4.742, 0.432, 9.532], [6.305, 4.276, 6.092], [5.329, 0.082, 6.373], [10.055, 3.258, 13.918], [7.97, 1.132, 6.646], [10.423, 5.112, 7.878], [2.388, 8.282, 11.437], [3.831, 3.053, 16.455], [10.136, 3.516, 19.868], [5.971, 7.122, 23.432], [9.974, 7.326, 19.803], [6.354, 1.712, 15.79], [5.921, 5.341, 17.671], [4.585, 10.286, 19.933], [6.999, 7.153, 19.453], [8.734, 1.87, 21.67], [2.014, 8.867, 23.058], [4.6, 0.118, 21.959], [4.603, 6.814, 14.773], [9.847, 3.62, 21.959], [6.301, 6.694, 15.924], [6.012, 5.365, 21.476], [2.908, 8.728, 14.182], [9.273, 1.546, 17.9], [4.523, 7.2, 19.819], [8.413, 7.116, 23.484], [3.161, 0.118, 23.483], [3.485, 5.368, 21.671], [5.416, 0.131, 17.778], [0.72, 7.12, 23.43], [7.619, 9.495, 18.575], [5.971, 3.618, 23.434], [0.763, 8.866, 21.473], [3.162, 3.618, 23.486], [2.013, 5.368, 23.058], [8.412, 0.117, 23.483], [7.266, 8.867, 23.06], [8.419, 6.9, 16.521], [2.014, 1.866, 23.059], [5.636, 10.272, 13.927], [0.762, 5.368, 21.472], [5.542, 8.011, 17.168], [1.138, 8.972, 19.484], [1.825, 6.898, 19.302], [3.484, 1.869, 21.67], [8.736, 8.867, 21.669], [8.733, 5.369, 21.668], [3.465, 5.672, 19.081], [1.142, 2.166, 17.35], [9.023, 2.154, 14.521], [10.074, 10.431, 19.899], [8.412, 3.619, 23.486], [6.012, 1.86, 21.476], [7.31, 0.722, 14.123], [0.761, 1.859, 21.474], [1.945, 4.0, 16.601], [6.698, 2.738, 18.247], [7.264, 1.866, 23.06], [5.667, 8.83, 19.041], [10.156, 1.368, 16.074], [0.222, 5.329, 19.184], [0.344, 1.665, 19.243], [6.794, 5.136, 19.436], [4.599, 3.619, 21.963], [7.337, 0.817, 17.541], [3.162, 7.118, 23.484], [6.012, 8.866, 21.476], [6.22, 4.724, 15.158], [9.85, 0.119, 21.957], [7.264, 5.368, 23.061], [3.484, 8.868, 21.669], [0.721, 3.62, 23.428], [4.599, 7.12, 21.96], [5.972, 0.119, 23.432], [0.72, 0.118, 23.43], [8.39, 0.168, 15.939], [8.594, 7.695, 18.409], [2.584, 8.802, 16.948], [9.85, 7.119, 21.957], [5.82, 3.498, 16.627], [1.623, 9.468, 12.888], [0.877, 7.582, 15.695], [7.071, 7.763, 14.394], [4.419, 2.528, 12.101], [4.156, 4.497, 13.795], [0.264, 5.221, 17.038], [0.796, 2.915, 14.96], [3.24, 5.752, 17.114], [1.991, 4.199, 18.764], [3.936, 1.844, 18.97], [2.446, 0.782, 12.41], [7.813, 7.438, 12.06], [9.966, 6.185, 15.389], [2.067, 5.311, 14.91], [1.928, 0.266, 19.136], [5.092, 8.181, 12.756], [2.866, 7.074, 15.632], [4.145, 0.059, 15.717], [4.704, 4.101, 19.77]]}, "run_times": ["melt and quench of 2 cells with the learned potential PET-MAD, 64 runs (164 atoms): 2,154 to 6,388 s each on 4 vCPUs (AMD EPYC, Intel Xeon).", "r²SCAN relaxation, 127 runs (164 atoms): 113 to 1,072 s each on 16 vCPUs (AMD EPYC, Intel Xeon).", "HSE06 single point, 3 runs (164 atoms): 432 to 1,224 s each on 16 vCPUs (AMD EPYC, Intel Xeon)."]}